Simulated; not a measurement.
{"title": "Ligand's removal by adsorbed hydrogen, on bare Rh(111): first HCl dissociates at a bond to H; and in this step the two parts join again and leave", "sort": "ligand's removal by adsorbed hydrogen", "process": "Steps of this sort occur in the reducing step of a metal's deposition. These molecules and this surface are one of many combinations that were calculated for comparison, and need not be a working process.", "equation": "Cl* + H* → HCl", "notation": "A star marks what is bound to the surface.", "surface": "bare Rh(111), carrying the product of HCl → Cl* + H*", "molecules": ["HCl, hydrogen chloride"], "series": [{"series": "on several surfaces: first HCl dissociates at a bond to H; and in this step the two parts join again and leave", "what_changes": "the surface", "here": "bare Rh(111)"}, {"series": "on bare Rh(111): first HL dissociates at a bond to H; and in this step the two parts join again and leave", "what_changes": "the ligand L", "here": "Cl"}], "method": {"slab": "The slab was cut from the bulk crystal, with 4 atomic layers. The lowest 2 are held at the bulk's places. The cell has r²SCAN+rVV10's own lattice constants. For this record DFT relaxed all but the 32 held atoms of the slab's 66 (Rh₆₄HCl), in a periodic cell of 10.71 by 10.71 Å at 120° (0.99 nm²) that is 22.5 Å high.", "dft": "Plane-wave PAW DFT in our DFT code, with a cutoff of 510 eV (around which the plane waves fade out), a 3×3 mesh of k-points centred on Γ, Gaussian smearing of 0.2 eV and a dipole correction. Each gas is one molecule in a box, at the same cutoff. Structures were converged on r²SCAN+rVV10's own forces, to 0.03 eV/Å unless a doubt says otherwise, by our optimiser, in which a learned potential only chooses the next point. Each energy is then a single point with a search for lower electronic states, magnetic ones included. That search keeps the metal's magnetic order.", "search": "Paths were searched with the potential PET-MAD (PET-MAD-S 1.6, learned from r²SCAN without spin), with D3(BJ) added. From 1 choice of reacting atoms it relaxed 190 poses with the bonds half made, tried to climb from 3 of them to saddles, and drove the bonds from 20 other starts, and found 19 paths, repeats included. A second learned potential made 116 further searches for saddles. The path that is given began as the second potential's proposal. 5 of the lowest paths were then tried in DFT. The record gives one that runs downhill from the gas if there is one, and otherwise the lowest, preferring those without side reactions. Each saddle has a negative curvature in DFT, and was followed down on both sides. A lower path, or another reaction altogether, may exist.", "zero_point_terms": "They are harmonic, from the vibrations of 8 atoms at and around the reacting bonds, with all the others held. Each is for r²SCAN+rVV10's own states, and needn't suit a method whose value is between others.", "warnings": "The optimiser's points go through the program's interface for dynamics, which can warn of a trajectory's energy whenever the search jumps to an unrelated structure. A real change of electronic state at a given structure shows against its single point, and is then listed as a doubt."}, "known_errors": ["Too few measurements were found to check this sort of step. Against the barrier to H₂'s desorption from Cu(111), derived from experiments, r²SCAN+rVV10 was 0.10 eV too high (11% of its size). On the same structures the error was 0.01 eV (1%) in rev-vdW-DF2, 0.01 eV (1%) in RPBE.", "In 97 random steps of this kind, searched with one potential, a second search with twice the tries found a path more than 0.1 eV lower, or one with no barrier, in 16, where barriers averaged 0.9 eV. Three slower ones hadn't ended, and neither search can find a mechanism that wasn't among its routes.", "On our structures, mostly of non-metals, VASP's single points repeated 133 of r²SCAN+rVV10's barriers to 0.008 eV on average (1% of their mean size), and 159 reaction energies to 0.012 eV (1%). A finer k-mesh moved such values by under 0.01 eV on average (under 1%), and by 0.17 eV at most.", "Energies are electronic ones, extrapolated to no smearing, with no zero-point, thermal or entropy terms and no spin–orbit coupling. They hold for this slab and coverage, and the slab's size wasn't varied for this case."], "doubts": ["Some of these results are doubtful; see the notes after them."], "reacting_bonds": {"site_and_mechanism": "from neighbouring sites", "bonds_to_form": ["H66–Cl65"], "bonds_free_to_break_or_stay": ["H66–Rh54", "H66–Rh55", "H66–Rh59", "Cl65–Rh51", "Cl65–Rh52", "Cl65–Rh56"]}, "outcome": "Two saddles were found on the path. The path's largest rise is from the surface before the step to the products apart.", "values": [{"quantity": "barrier", "definition": "The energy of saddle 2 less that of the surface before the step. It's the path's largest rise from a minimum to a later saddle.", "eV": {"r²SCAN+rVV10": 1.69, "rev-vdW-DF2": 1.5, "RPBE": 1.27}, "agreement": "The slab's 2 methods with dispersion span 0.19 eV, or 11% of r²SCAN+rVV10's value.", "zero_point_term_to_add_eV": {"r²SCAN+rVV10": -0.02}}, {"quantity": "reverse barrier", "definition": "The energy of saddle 1 less that of intermediate 1. It's the largest such rise on the way back from the path's end.", "eV": {"r²SCAN+rVV10": 0.05, "rev-vdW-DF2": 0.04, "RPBE": 0.01}, "agreement": "The slab's 2 methods with dispersion span 0.01 eV.", "zero_point_term_to_add_eV": {"r²SCAN+rVV10": 0.0}}, {"quantity": "largest rise", "definition": "Each method's own largest rise from one state to a later one, between the reactants and the products, among the states that it calculated. In r²SCAN+rVV10 it's from the surface before the step to the products apart.", "eV": {"r²SCAN+rVV10": 2.12, "rev-vdW-DF2": 1.82, "RPBE": 1.27}, "agreement": "The slab's 2 methods with dispersion span 0.30 eV, or 14% of r²SCAN+rVV10's value.", "zero_point_term_to_add_eV": {"r²SCAN+rVV10": -0.01}}, {"quantity": "reaction energy", "definition": "The energy of the products apart less that of the surface before the step. It's negative where the step releases energy. The surface after was relaxed from this path's end, and may not be in its lowest form.", "eV": {"r²SCAN+rVV10": 2.12, "rev-vdW-DF2": 1.82, "RPBE": 1.08}, "zero_point_term_to_add_eV": {"r²SCAN+rVV10": -0.01}}, {"quantity": "reaction energy before anything leaves", "definition": "The energy of the path's end less that of the surface before the step.", "eV": {"r²SCAN+rVV10": 1.69, "rev-vdW-DF2": 1.5, "RPBE": 1.26}, "zero_point_term_to_add_eV": {"r²SCAN+rVV10": 0.01}}, {"quantity": "desorption energy of what leaves", "definition": "The energy of the products apart less that of the path's end. It includes the surface's relaxation afterwards, and no barrier to it was searched for.", "eV": {"r²SCAN+rVV10": 0.43, "rev-vdW-DF2": 0.32, "RPBE": -0.18}, "zero_point_term_to_add_eV": {"r²SCAN+rVV10": -0.02}}], "rate_constants": {"about": "log₁₀ of rates in s⁻¹ over one saddle at one site, by harmonic transition-state theory. Each takes its method's energies, and r²SCAN+rVV10's quantum vibrations of the atoms that the zero-point terms cover, with those under 50 cm⁻¹ raised to that. The spread is that of the methods with dispersion. It isn't the whole error, since tunnelling, other paths, anharmonic motion and the other atoms' entropy are left out. None is given where a barrier is too low for the theory, or from a molecule that the method binds by under 3kT. They haven't been checked against measurements, and aren't rates of growth or etching.", "tables": [{"of": "From the surface before the step over saddle 2. The products lie above this saddle, so the whole step can be far slower.", "rates": [{"celsius": 100, "log10_per_second": {"r²SCAN+rVV10": -8.6, "rev-vdW-DF2": -6.0, "RPBE": -2.9}, "spread_in_decades": 2.6}, {"celsius": 200, "log10_per_second": {"r²SCAN+rVV10": -3.6, "rev-vdW-DF2": -1.6, "RPBE": 0.8}, "spread_in_decades": 2.0}, {"celsius": 300, "log10_per_second": {"r²SCAN+rVV10": -0.4, "rev-vdW-DF2": 1.3, "RPBE": 3.3}, "spread_in_decades": 1.7}, {"celsius": 400, "log10_per_second": {"r²SCAN+rVV10": 1.9, "rev-vdW-DF2": 3.3, "RPBE": 5.0}, "spread_in_decades": 1.4}]}, {"of": "Backwards from intermediate 1 over saddle 1. The molecule can desorb instead, so this doesn't rank gases by how readily they react.", "rates": [{"celsius": 100, "log10_per_second": {"r²SCAN+rVV10": 11.7, "rev-vdW-DF2": 11.8, "RPBE": null}, "spread_in_decades": 0.1}, {"celsius": 200, "log10_per_second": {"r²SCAN+rVV10": 11.9, "rev-vdW-DF2": 11.9, "RPBE": null}, "spread_in_decades": 0.0}, {"celsius": 300, "log10_per_second": {"r²SCAN+rVV10": 12.0, "rev-vdW-DF2": 12.0, "RPBE": null}, "spread_in_decades": 0.0}, {"celsius": 400, "log10_per_second": {"r²SCAN+rVV10": 12.0, "rev-vdW-DF2": 12.0, "RPBE": null}, "spread_in_decades": 0.0}]}]}, "notes": ["A separate search over sites and conformers found no product of this equation alone that lies more than 0.05 eV below this path's.", "In rev-vdW-DF2 the atoms' moments differ much from r²SCAN+rVV10's in the surface before the step, saddle 1, intermediate 1, saddle 2, the path's end and the surface after the step.", "In RPBE the atoms' moments differ much from r²SCAN+rVV10's in the surface before the step, saddle 1, intermediate 1, saddle 2, the path's end and the surface after the step."], "states": {"about": "All of these are r²SCAN+rVV10's, unless a key names another method. An atom's number is its place in the cell, and a bonded neighbour is any atom within about 1.3 times the sum of the covalent radii, which at a saddle can be a mere contact. Energies count from the surface before the step, with any arriving gas far away. An imaginary wavenumber is from DFT's curvature along a direction that the optimiser's model gave, so its size is a lower limit. Stiff vibrations are the harmonic ones above 1300 cm⁻¹, of the atoms around the reacting bonds alone. Atoms' moments are Hirshfeld's. Where a molecule has no bound empty level, its LUMO is a state of its box. A d band's centre is taken from 10 eV below the Fermi level to 5 eV above. The dipole is the whole cell's, and is positive where its positive end is on top.", "in_order": [{"state": "the surface before the step", "is": "a minimum", "energy_eV": 0.0, "lengths_Å": {"H66–Cl65": 4.74, "H66–Rh54": 1.84, "H66–Rh55": 1.84, "H66–Rh59": 1.85, "Cl65–Rh51": 2.43, "Cl65–Rh52": 2.43, "Cl65–Rh56": 2.43}, "bonded_neighbours_Å": {"Rh51": "Cl65 2.43, 9 Rh at 2.62 to 2.76", "Rh52": "Cl65 2.43, 9 Rh at 2.62 to 2.75", "Rh54": "H66 1.84, 9 Rh at 2.63 to 2.73", "Rh55": "H66 1.84, 9 Rh at 2.66 to 2.70", "Rh56": "Cl65 2.43, 9 Rh at 2.62 to 2.76", "Rh59": "H66 1.85, 9 Rh at 2.63 to 2.73", "Cl65": "Rh52 2.43, Rh56 2.43, Rh51 2.43", "H66": "Rh55 1.84, Rh54 1.84, Rh59 1.85"}, "bader_charges_e": {"Rh51": 0.07, "Rh52": 0.07, "Rh54": 0.01, "Rh55": 0.03, "Rh56": 0.07, "Rh59": 0.01, "Cl65": -0.42, "H66": -0.19}, "moments_muB": {"cell": 0.88, "Rh51": -0.25, "Rh52": -0.26, "Rh54": -0.43, "Rh55": -0.42, "Rh56": -0.25, "Rh59": -0.43, "Cl65": -0.02, "H66": -0.01}, "work_function_eV": 5.22, "d_band_centres_from_the_fermi_level_eV": {"Rh51": -2.09, "Rh52": -2.08, "Rh54": -2.05, "Rh55": -2.02, "Rh56": -2.09, "Rh59": -2.05}, "cell's_moment_by_method_muB": {"r²SCAN+rVV10": 0.9, "rev-vdW-DF2": 0.0, "RPBE": 0.0}, "dipole_e_Å": 0.01}, {"state": "the path's start", "is": "a minimum", "energy_eV": 0.0, "lengths_Å": {"H66–Cl65": 4.73, "H66–Rh54": 1.85, "H66–Rh55": 1.83, "H66–Rh59": 1.85, "Cl65–Rh51": 2.44, "Cl65–Rh52": 2.43, "Cl65–Rh56": 2.44}}, {"state": "saddle 1", "is": "a saddle", "energy_eV": 0.16, "lengths_Å": {"H66–Cl65": 3.89, "H66–Rh54": 1.84, "H66–Rh55": 1.84, "H66–Rh59": 1.84, "Cl65–Rh51": 2.38, "Cl65–Rh52": 3.19, "Cl65–Rh56": 2.38}, "angles_deg": {"Rh54–H66–Cl65": 123, "Rh55–H66–Cl65": 46, "Rh59–H66–Cl65": 123, "Rh51–Cl65–H66": 81, "Rh52–Cl65–H66": 126, "Rh56–Cl65–H66": 81}, "imaginary_wavenumber_per_cm": 64, "bonded_neighbours_Å": {"Rh51": "Cl65 2.38, 9 Rh at 2.65 to 2.73", "Rh52": "9 Rh at 2.62 to 2.73", "Rh54": "H66 1.84, 9 Rh at 2.63 to 2.73", "Rh55": "H66 1.84, 9 Rh at 2.67 to 2.71", "Rh56": "Cl65 2.38, 9 Rh at 2.65 to 2.73", "Rh59": "H66 1.84, 9 Rh at 2.63 to 2.73", "Cl65": "Rh56 2.38, Rh51 2.38", "H66": "Rh55 1.84, Rh54 1.84, Rh59 1.84"}, "bader_charges_e": {"Rh51": 0.08, "Rh52": 0.0, "Rh54": 0.01, "Rh55": 0.08, "Rh56": 0.08, "Rh59": 0.01, "Cl65": -0.42, "H66": -0.19}, "moments_muB": {"cell": 0.56, "Rh51": -0.23, "Rh52": -0.47, "Rh54": -0.42, "Rh55": -0.41, "Rh56": -0.23, "Rh59": -0.42, "Cl65": -0.03, "H66": 0.0}, "work_function_eV": 5.29, "dipole_e_Å": -0.03}, {"state": "intermediate 1", "is": "a minimum", "energy_eV": 0.12, "lengths_Å": {"H66–Cl65": 3.37, "H66–Rh54": 1.84, "H66–Rh55": 1.84, "H66–Rh59": 1.84, "Cl65–Rh51": 2.43, "Cl65–Rh52": 3.59, "Cl65–Rh56": 2.43}, "bonded_neighbours_Å": {"Rh51": "Cl65 2.43, 9 Rh at 2.66 to 2.72", "Rh52": "9 Rh at 2.63 to 2.71", "Rh54": "H66 1.84, 9 Rh at 2.63 to 2.73", "Rh55": "H66 1.84, Cl65 2.47, 9 Rh at 2.69 to 2.73", "Rh56": "Cl65 2.43, 9 Rh at 2.66 to 2.72", "Rh59": "H66 1.84, 9 Rh at 2.63 to 2.73", "Cl65": "Rh51 2.43, Rh56 2.43, Rh55 2.47", "H66": "Rh59 1.84, Rh54 1.84, Rh55 1.84"}, "bader_charges_e": {"Rh51": 0.06, "Rh52": -0.03, "Rh54": 0.01, "Rh55": 0.12, "Rh56": 0.06, "Rh59": 0.01, "Cl65": -0.41, "H66": -0.18}, "moments_muB": {"cell": 0.46, "Rh51": -0.26, "Rh52": -0.46, "Rh54": -0.41, "Rh55": -0.28, "Rh56": -0.26, "Rh59": -0.41, "Cl65": -0.04, "H66": 0.0}, "work_function_eV": 5.22, "dipole_e_Å": 0.01, "other_bonds_since_the_reactants": "Rh55–Cl65 formed"}, {"state": "saddle 2", "is": "a saddle", "energy_eV": 1.69, "lengths_Å": {"H66–Cl65": 1.32, "H66–Rh54": 3.23, "H66–Rh55": 2.66, "H66–Rh59": 2.52, "Cl65–Rh51": 3.95, "Cl65–Rh52": 5.53, "Cl65–Rh56": 3.85}, "angles_deg": {"Rh54–H66–Cl65": 99, "Rh55–H66–Cl65": 71, "Rh59–H66–Cl65": 134, "Rh51–Cl65–H66": 122, "Rh52–Cl65–H66": 128, "Rh56–Cl65–H66": 103}, "imaginary_wavenumber_per_cm": 138, "stiff_vibrations_per_cm": [2420], "bonded_neighbours_Å": {"Rh51": "9 Rh at 2.64 to 2.69", "Rh52": "9 Rh at 2.65 to 2.68", "Rh54": "9 Rh at 2.64 to 2.70", "Rh55": "Cl65 2.55, 9 Rh at 2.69 to 2.71", "Rh56": "9 Rh at 2.64 to 2.69", "Rh59": "9 Rh at 2.65 to 2.71", "Cl65": "H66 1.32, Rh55 2.55", "H66": "Cl65 1.32"}, "bader_charges_e": {"Rh51": -0.06, "Rh52": -0.06, "Rh54": -0.05, "Rh55": 0.04, "Rh56": -0.05, "Rh59": -0.12, "Cl65": -0.29, "H66": 0.31}, "moments_muB": {"cell": 0.72, "Rh51": -0.45, "Rh52": -0.46, "Rh54": -0.44, "Rh55": -0.26, "Rh56": -0.45, "Rh59": -0.37, "Cl65": -0.01, "H66": 0.0}, "work_function_eV": 4.93, "dipole_e_Å": 0.16}, {"state": "the path's end", "is": "a minimum", "energy_eV": 1.69, "lengths_Å": {"H66–Cl65": 1.3, "H66–Rh54": 3.58, "H66–Rh55": 2.9, "H66–Rh59": 2.95, "Cl65–Rh51": 3.81, "Cl65–Rh52": 5.38, "Cl65–Rh56": 3.77}, "stiff_vibrations_per_cm": [2752], "bonded_neighbours_Å": {"Rh51": "9 Rh at 2.64 to 2.69", "Rh52": "9 Rh at 2.65 to 2.68", "Rh54": "9 Rh at 2.64 to 2.70", "Rh55": "Cl65 2.53, 9 Rh at 2.69 to 2.71", "Rh56": "9 Rh at 2.64 to 2.69", "Rh59": "9 Rh at 2.64 to 2.70", "Cl65": "H66 1.30, Rh55 2.53", "H66": "Cl65 1.30"}, "bader_charges_e": {"Rh51": -0.06, "Rh52": -0.06, "Rh54": -0.06, "Rh55": 0.03, "Rh56": -0.05, "Rh59": -0.1, "Cl65": -0.26, "H66": 0.32}, "moments_muB": {"cell": 0.7, "Rh51": -0.44, "Rh52": -0.46, "Rh54": -0.44, "Rh55": -0.26, "Rh56": -0.45, "Rh59": -0.4, "Cl65": -0.01, "H66": 0.0}, "work_function_eV": 4.77, "dipole_e_Å": 0.25, "other_bonds_since_the_reactants": "Rh55–Cl65 formed"}, {"state": "the surface after the step", "is": "a minimum", "bonded_neighbours_Å": {"Rh51": "9 Rh at 2.66 to 2.68", "Rh52": "9 Rh at 2.66 to 2.68", "Rh54": "9 Rh at 2.66 to 2.68", "Rh55": "9 Rh at 2.66 to 2.68", "Rh56": "9 Rh at 2.66 to 2.68", "Rh59": "9 Rh at 2.66 to 2.68"}, "bader_charges_e": {"Rh51": -0.05, "Rh52": -0.05, "Rh54": -0.05, "Rh55": -0.05, "Rh56": -0.05, "Rh59": -0.05}, "moments_muB": {"cell": 0.5, "Rh51": -0.46, "Rh52": -0.46, "Rh54": -0.46, "Rh55": -0.46, "Rh56": -0.46, "Rh59": -0.46}, "work_function_eV": 5.22, "cell's_moment_by_method_muB": {"r²SCAN+rVV10": 0.5, "rev-vdW-DF2": 0.0, "RPBE": 0.0}, "dipole_e_Å": 0.01}, {"state": "the leaving gas", "is": "a molecule of HCl", "lengths_Å": {"H66–Cl65": 1.28}, "stiff_vibrations_per_cm": [2969], "bonded_neighbours_Å": {"Cl65": "H66 1.28", "H66": "Cl65 1.28"}, "bader_charges_e": {"Cl65": -0.29, "H66": 0.29}, "homo_lumo_gap_eV": {"r²SCAN+rVV10": 7.77}}]}, "structures": {"about": "Positions in Å of the reacting groups and the atoms that hold them, with the vacuum along +z. The slab is periodic in its plane, so two bonded atoms may be printed a cell apart. The minima and saddles are r²SCAN+rVV10's.", "the path's start": "Rh51 2.68 1.50 12.53; Rh52 1.30 3.89 12.53; Rh54 6.70 -0.80 12.52; Rh55 5.36 1.55 12.52; Rh56 4.05 3.89 12.53; Rh59 8.06 1.56 12.52; Cl65 2.68 3.09 14.37; H66 6.70 0.77 13.49", "saddle 1": "Rh51 2.67 1.52 12.54; Rh52 1.31 3.89 12.49; Rh54 6.70 -0.81 12.52; Rh55 5.35 1.55 12.54; Rh56 4.04 3.88 12.54; Rh59 8.07 1.56 12.52; Cl65 3.46 2.64 14.49; H66 6.71 0.76 13.49", "saddle 2": "Rh51 2.66 1.55 12.49; Rh52 1.34 3.87 12.50; Rh54 6.70 -0.79 12.49; Rh55 5.35 1.54 12.56; Rh56 4.01 3.88 12.49; Rh59 8.05 1.54 12.50; Cl65 5.63 1.55 15.10; H66 6.89 1.53 14.73", "the path's end": "Rh51 2.66 1.55 12.49; Rh52 1.34 3.87 12.50; Rh54 6.71 -0.79 12.49; Rh55 5.35 1.54 12.57; Rh56 4.01 3.88 12.49; Rh59 8.05 1.55 12.49; Cl65 5.44 1.56 15.10; H66 6.73 1.64 15.13"}, "notes_on_the_results": {"doubts": ["In r²SCAN+rVV10 this slab is slightly lower with weak magnetic moments, which are probably an artefact of the functional."]}, "run_times": ["search for the lowest product with the learned potential PET-MAD and D3(BJ), 2 runs (66 atoms): 57 to 173 s each on 16 vCPUs (Intel Xeon).", "first guesses at the step's saddles with the learned potential PET-MAD and D3(BJ), 2 runs (66 atoms): 193 to 337 s each on 16 vCPUs (AMD EPYC, Intel Xeon).", "relaxations with a learned potential, and not DFT, 2 runs (64 to 66 atoms): 4 to 36 s each on one shared H100.", "checks of the proposed structures with the learned potential PET-MAD and D3(BJ), 3 runs (66 atoms): 13 to 99 s each on 8 vCPUs (AMD EPYC).", "r²SCAN+rVV10 relaxation in our DFT code, with the learned potential PET-MAD choosing the steps, 10 runs (64 to 66 atoms): 68 to 1,289 s each on 16 vCPUs (AMD EPYC, AMD EPYC 9755, Intel Xeon).", "r²SCAN+rVV10 single point in our DFT code, with a search for lower electronic states, 15 runs (64 to 66 atoms): 283 to 1,871 s each on 16 vCPUs (AMD EPYC, AMD EPYC 9755, Intel Xeon).", "r²SCAN+rVV10 relaxation of a molecule in our DFT code, with the learned potential PET-MAD choosing the steps, 2 runs (2 atoms): 10 to 33 s each on 8 vCPUs (AMD EPYC, Intel Xeon).", "r²SCAN+rVV10 single point of a molecule in our DFT code, with a search for lower electronic states, 2 runs (2 atoms): 14 to 20 s each on 8 vCPUs (AMD EPYC, Intel Xeon).", "search for the step's paths with the learned potential PET-MAD and D3(BJ) (66 atoms): 3,007 s on 16 vCPUs (AMD EPYC).", "searches for saddles and their ends with a learned potential, and not DFT, 3 runs (66 atoms): 6 to 160 s each on one shared H100.", "turning groups about their bonds, with no energies: 3 s on 4 vCPUs (AMD EPYC).", "r²SCAN+rVV10 search for saddles and their ends in our DFT code, with the learned potential PET-MAD choosing the steps (66 atoms): 10,912 s on 16 vCPUs (AMD EPYC).", "rev-vdW-DF2 single point of a molecule in our DFT code, with a search for lower electronic states (2 atoms): 10 s on 8 vCPUs (AMD EPYC).", "RPBE single point of a molecule in our DFT code, with a search for lower electronic states (2 atoms): 5 s on 8 vCPUs (AMD EPYC).", "rev-vdW-DF2 single point in our DFT code, with a search for lower electronic states, 2 runs (66 atoms): 155 to 259 s each on 16 vCPUs (AMD EPYC, Intel Xeon).", "RPBE single point in our DFT code, with a search for lower electronic states, 2 runs (66 atoms): 222 to 407 s each on 16 vCPUs (Intel Xeon, Intel Xeon 6975P-C).", "rev-vdW-DF2 single points on 4 structures in our DFT code, with a search for lower electronic states (66 atoms): 779 s on 16 vCPUs (AMD EPYC).", "RPBE single points on 4 structures in our DFT code, with a search for lower electronic states (66 atoms): 776 s on 16 vCPUs (Intel Xeon).", "r²SCAN+rVV10 force constants by finite differences in our DFT code, 6 runs (64 to 66 atoms): 2,033 to 9,347 s each on 16 vCPUs (AMD EPYC, Intel Xeon).", "r²SCAN+rVV10 force constants by finite differences in our DFT code (2 atoms): 19 s on 8 vCPUs (AMD EPYC)."]}